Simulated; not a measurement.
{"formula": "CeYO2S", "space_group": "P3m1", "property": "orbital make-up of the electronic states", "method": {"name": "r²SCAN, with Löwdin's projections of the states", "program": "our DFT code", "known_error": "In our tests on 61 crystals, our DFT code and VASP agreed within 0.05 eV on a centre and 1 point on a share nine times in ten, but another choice of orbitals often changes a share by 10 to 60% of itself, and typically moves a centre by 0.1 eV, or by 0.3 for an early metal's d and 0.7 for a metal's p."}, "notes": ["Our DFT code projects the states on free atoms' orbitals, made orthogonal by Löwdin's method, and our own script averages over energy, so counts and shares are approximate.", "A shell's centre is the mean energy of the middle 80% of its filled states, over all its element's atoms, and its marks are the means around their 10% and 90% points. Its count includes its share of the bonds, so a formally empty shell has one too.", "What a shell has below the lowest energy that is counted, as in the 2s bands of N, O and F, is left out, so its count can be short.", "Energies are from the valence-band top, and states are counted down to −12 eV. A shell may have gaps between its marks, so its centre is a mean and needn't be a level. Weight in a distant band can pull a mark far out, and the centre too.", "The shares of the highest filled and the lowest empty state are means over any states that are degenerate with them. Those within 0.3 eV can differ, since a flatter band nearby can outweigh that state.", "The rest of the states lies in shells that aren't named, such as most elements' outer s, or in no orbital, as between the atoms. Most metals' empty p shells aren't projected on, so their neighbours' counts and shares take in part of that weight.", "The d shells of Ce and Y are wide enough to take in part of the neighbours' states, so their weight in the filled states can be too high.", "These states are calculated without spin–orbit coupling, which would split Ce 4f.", "The remaining notes are on the crystal's structure and ground state.", "r²SCAN leaves the 4f electron of trivalent Ce at the Fermi level, which can make an insulator a metal. A partly filled 4f shell has several states in r²SCAN, and a calculation can end in one that is up to 0.1 eV per atom above the lowest.", "Beside the open 4f shell of trivalent Ce, Eu or Yb, the gap in r²SCAN usually opens at the 4f levels, and was 4 to 8 times too narrow in our tests on five oxides.", "r²SCAN can choose the wrong magnetic order, or give one to a crystal that really has none."], "caution": "The crystal's structure or ground state is in some doubt; see the notes after the results.", "values": {"filled_shells": {"Ce 5d": {"electrons_per_atom": 1.3, "centre_eV": -5.16, "lower_mark_eV": -6.1, "upper_mark_eV": -3.6}, "Ce 4f": {"electrons_per_atom": 1.2, "centre_eV": -0.61, "lower_mark_eV": -4.3, "upper_mark_eV": 0.0}, "Y 4d": {"electrons_per_atom": 1.2, "centre_eV": -4.99, "lower_mark_eV": -5.9, "upper_mark_eV": -3.5}, "O 2p": {"electrons_per_atom": 4.8, "centre_eV": -4.93, "lower_mark_eV": -5.9, "upper_mark_eV": -3.6}, "S 3p": {"electrons_per_atom": 4.8, "centre_eV": -3.89, "lower_mark_eV": -5.4, "upper_mark_eV": -3.1}}, "shares_within_0.3_eV_of_the_valence_band_top_percent": {"Ce 4f": 94, "O 2p": 2, "Ce 5d": 1, "Y 4d": 1, "S 3p": 1, "the rest": 1}, "shares_within_0.3_eV_of_the_conduction_band_bottom_percent": {"Ce 4f": 75, "Ce 5d": 16, "Y 4d": 4, "O 2p": 2, "S 3p": 1, "the rest": 3}, "shares_of_the_highest_filled_state_percent": {"Ce 4f": 98, "S 3p": 1, "O 2p": 1}, "shares_of_the_lowest_empty_state_percent": {"Ce 4f": 43, "Ce 5d": 34, "Y 4d": 18, "O 2p": 3, "the rest": 2}, "other_spins_edge_below_the_valence_band_top_eV": 2.67, "other_spins_edge_above_the_conduction_band_bottom_eV": 0.31, "top_and_bottom_have_opposite_spins": false}, "structure": {"cell": {"a": 3.897, "c": 6.74}, "sites": [["Ce", "1a", 0, 0, 0], ["Y", "1b", "1/3", "2/3", 0.4357], ["O", "1a", 0, 0, 0.3562], ["O", "1b", "1/3", "2/3", 0.0993], ["S", "1c", "2/3", "1/3", 0.7093]], "relaxed_in": "r²SCAN", "starting_structure": "a calculated one from the Open Quantum Materials Database"}, "ground_state": {"method": "r²SCAN", "program": "our DFT code", "energy_above_hull_meV_per_atom": 22, "magnetic_order": "ferromagnetic", "kind_of_order_is_decided_in_this_method": false}, "notes_on_the_results": {"notes": ["The remaining notes are on the crystal's structure and ground state.", "The magnetic order is undecided, since the lowest states are too close to rank with confidence.", "The gap depends on the order: in r²SCAN and on the same k-points, another state, with opposed spins and no net moment, has a gap that is 0.07 eV wider."]}, "run_times": {"this_property": ["Our DFT code, r²SCAN single point with density of states (5 atoms, 405 k-points, 2,601-point k-mesh for the density of states, spin-polarised): 32 s on 16 vCPUs (Intel Xeon)."]}}